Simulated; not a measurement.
{"formula": "CH3NH3AsO2·H2O", "space_group": "P2_1", "property": "phonon spectrum", "method": {"name": "harmonic phonons by finite displacements in r²SCAN+rVV10", "program": "The DFT code for the forces and phonopy 4.13 for the interpolation, with our own scripts for the force constants and sums", "known_error": "In our tests of r²SCAN on insulators without moments, the highest optical frequency at Γ, without any longitudinal shift, was typically 1.3% from the measured one (91 crystals) and the entropy at 298 K 1.2% (62), with nine in ten within about 6 and 4%, but one soft polar mode was 30% too low."}, "notes": ["The force constants are from frozen waves at 8 distinct wavevectors, on a superlattice that is at least 9 Å across.", "The LO–TO splitting is from Born charges and ε∞ found by perturbation theory with r²SCAN.", "The optical frequencies at Γ are without the shift of the longitudinal modes.", "The sums over the modes are given whether or not the crystal survives to each temperature, and leave out anharmonicity and thermal expansion.", "An instability between the calculated wavevectors could be missed, as could a weak one to a uniform strain.", "The Debye temperature is that of a Debye spectrum with the same mean frequency, and can lie far from the usual one, which rests on the sound waves.", "The dispersion's lines are in the reciprocal axes of the conventional cell, and run from Γ up to the wave that doubles the primitive cell. A point with * is interpolated, which is least sure for the lowest branches, and can make a real mode imaginary. At ζ = 0 the longitudinal modes have their shift for that direction. On a superlattice under 10 Å across, a low mode with * can be off by half or more, as one was in our test of HfVGe. Here the interpolation may well make the lowest modes too soft.", "Wavevectors q are in the reciprocal axes of the conventional cell.", "The remaining notes are on the crystal's structure and ground state.", "The gap in r²SCAN+rVV10 is typically 20 to 30% too narrow, by our tests."], "caution": "Some of these results are doubtful; see the notes after them.", "values": {"has_imaginary_modes": null, "highest_frequency_cm-1": 3385, "optical_frequencies_at_gamma_cm-1": [54, 64, 71, 94, 97, 105, 112, 116, 124, 128, 136, 150, 158, 180, 192, 202, 207, 238, 242, 243, 248, 259, 332, 348, 362, 362, 396, 447, 548, 554, 591, 593, 653, 670, 754, 761, 768, 777, 820, 848, 928, 994, 1001, 1011, 1012, 1016, 1020, 1324, 1329, 1338, 1339, 1455, 1457, 1494, 1504, 1509, 1515, 1574, 1579, 1663, 1665, 1681, 1686, 1692, 1692, 2777, 2778, 2882, 2885, 3042, 3044, 3129, 3130, 3143, 3143, 3180, 3277, 3284, 3292, 3353, 3373], "highest_longitudinal_frequency_at_gamma_cm-1": 3385, "frequencies_at_zone_boundary_cm-1": {"q = (0, 0, 1/2)": [23, 27, 41, 46, 54, 78, 83, 98, 110, 114, 120, 129, 132, 145, 147, 154, 167, 192, 207, 209, 239, 241, 245, 257, 267, 332, 338, 362, 380, 392, 447, 553, 554, 592, 593, 653, 721, 756, 758, 774, 775, 832, 850, 931, 994, 1002, 1012, 1012, 1016, 1020, 1326, 1329, 1338, 1338, 1455, 1457, 1494, 1504, 1509, 1515, 1575, 1579, 1663, 1666, 1679, 1685, 1692, 1693, 2777, 2778, 2884, 2886, 3042, 3044, 3129, 3130, 3142, 3143, 3181, 3283, 3287, 3338, 3354, 3385], "q = (1/2, 0, 0)": [35, 43, 53, 62, 78, 79, 91, 94, 104, 109, 114, 125, 133, 137, 163, 165, 180, 188, 202, 210, 228, 232, 244, 251, 272, 336, 346, 365, 366, 402, 447, 543, 553, 590, 592, 642, 652, 759, 766, 781, 785, 851, 858, 925, 994, 1003, 1011, 1013, 1016, 1019, 1324, 1330, 1338, 1339, 1456, 1458, 1494, 1503, 1507, 1513, 1575, 1580, 1661, 1664, 1679, 1682, 1689, 1694, 2778, 2779, 2896, 2923, 3042, 3044, 3129, 3130, 3143, 3143, 3180, 3278, 3290, 3295, 3348, 3371], "q = (1/2, 0, 1/2)": [42, 48, 56, 63, 79, 81, 86, 91, 111, 112, 118, 127, 127, 136, 160, 163, 169, 191, 205, 207, 229, 235, 248, 265, 269, 319, 342, 365, 381, 400, 446, 544, 553, 590, 592, 645, 654, 759, 764, 781, 787, 853, 856, 925, 997, 1000, 1011, 1013, 1016, 1019, 1326, 1330, 1337, 1339, 1457, 1458, 1494, 1503, 1507, 1513, 1574, 1581, 1662, 1663, 1679, 1684, 1690, 1692, 2778, 2779, 2894, 2921, 3042, 3044, 3129, 3130, 3143, 3143, 3179, 3274, 3283, 3323, 3337, 3371], "q = (1/2, 1/2, 0)": [58, 58, 75, 75, 85, 85, 103, 103, 109, 109, 133, 133, 137, 137, 160, 160, 198, 198, 211, 211, 250, 250, 272, 272, 291, 291, 345, 345, 392, 392, 481, 481, 596, 596, 638, 638, 738, 738, 774, 774, 809, 809, 850, 850, 994, 994, 1010, 1010, 1029, 1029, 1327, 1327, 1344, 1344, 1451, 1451, 1498, 1498, 1508, 1508, 1575, 1575, 1666, 1666, 1681, 1681, 1690, 1690, 2832, 2832, 2873, 2873, 3042, 3042, 3131, 3131, 3142, 3142, 3258, 3258, 3284, 3284, 3350, 3350], "q = (1/2, 1/2, 1/2)": [59, 59, 79, 79, 81, 81, 95, 95, 109, 109, 128, 128, 137, 137, 173, 173, 197, 197, 211, 211, 249, 249, 272, 272, 292, 292, 342, 342, 393, 393, 481, 481, 596, 596, 638, 638, 738, 738, 773, 773, 810, 810, 850, 850, 994, 994, 1010, 1010, 1029, 1029, 1326, 1326, 1344, 1344, 1451, 1451, 1498, 1498, 1508, 1508, 1575, 1575, 1666, 1666, 1682, 1682, 1690, 1690, 2832, 2832, 2873, 2873, 3042, 3042, 3131, 3131, 3142, 3142, 3258, 3258, 3284, 3284, 3350, 3350], "q = (0, 1/2, 1/2)": [71, 71, 82, 82, 86, 86, 98, 98, 111, 111, 130, 130, 137, 137, 198, 198, 203, 203, 213, 213, 216, 216, 272, 272, 294, 294, 343, 343, 389, 389, 485, 485, 599, 599, 638, 638, 738, 738, 773, 773, 805, 805, 851, 851, 993, 993, 1010, 1010, 1028, 1028, 1326, 1326, 1342, 1342, 1450, 1450, 1499, 1499, 1509, 1509, 1574, 1574, 1668, 1668, 1681, 1681, 1692, 1692, 2834, 2834, 2880, 2880, 3042, 3042, 3130, 3130, 3142, 3142, 3261, 3261, 3284, 3284, 3354, 3354], "q = (0, 1/2, 0)": [71, 71, 82, 82, 87, 87, 97, 97, 114, 114, 130, 130, 144, 144, 183, 183, 205, 205, 215, 215, 218, 218, 275, 275, 290, 290, 345, 345, 390, 390, 485, 485, 599, 599, 638, 638, 738, 738, 775, 775, 803, 803, 851, 851, 993, 993, 1010, 1010, 1028, 1028, 1326, 1326, 1342, 1342, 1450, 1450, 1499, 1499, 1509, 1509, 1574, 1574, 1668, 1668, 1682, 1682, 1692, 1692, 2834, 2834, 2881, 2881, 3042, 3042, 3130, 3130, 3142, 3142, 3261, 3261, 3283, 3283, 3354, 3354]}, "dispersion_cm-1": {"(ζ, 0, 0)": {"ζ = 0": [0, 0, 0, 54, 64, 71, 94, 97, 105, 111, 117, 124, 128, 136, 154, 158, 180, 192, 206, 207, 238, 243, 248, 256, 270, 333, 348, 362, 363, 402, 447, 553, 554, 591, 594, 653, 674, 754, 768, 771, 777, 848, 851, 928, 994, 1005, 1011, 1012, 1016, 1020, 1324, 1329, 1338, 1339, 1455, 1457, 1494, 1505, 1509, 1515, 1574, 1579, 1663, 1665, 1681, 1686, 1692, 1692, 2777, 2779, 2885, 2926, 3042, 3044, 3129, 3130, 3143, 3143, 3181, 3284, 3287, 3299, 3353, 3374], "ζ = 1/4*": [17, 38, 44, 53, 63, 74, 88, 96, 107, 113, 121, 125, 126, 138, 159, 162, 178, 190, 205, 208, 233, 240, 245, 254, 270, 334, 347, 363, 365, 402, 447, 547, 555, 591, 593, 652, 656, 757, 766, 778, 781, 851, 853, 927, 994, 1004, 1011, 1013, 1016, 1020, 1324, 1330, 1338, 1339, 1456, 1458, 1494, 1504, 1508, 1514, 1574, 1579, 1662, 1665, 1679, 1685, 1690, 1693, 2778, 2779, 2891, 2925, 3042, 3044, 3129, 3130, 3142, 3143, 3180, 3280, 3289, 3297, 3350, 3372], "ζ = 1/2": [35, 43, 53, 62, 78, 79, 91, 94, 104, 109, 114, 125, 133, 137, 163, 165, 180, 188, 202, 210, 228, 232, 244, 251, 272, 336, 346, 365, 366, 402, 447, 543, 553, 590, 592, 642, 652, 759, 766, 781, 785, 851, 858, 925, 994, 1003, 1011, 1013, 1016, 1019, 1324, 1330, 1338, 1339, 1456, 1458, 1494, 1503, 1507, 1513, 1575, 1580, 1661, 1664, 1679, 1682, 1689, 1694, 2778, 2779, 2896, 2923, 3042, 3044, 3129, 3130, 3143, 3143, 3180, 3278, 3290, 3295, 3348, 3371]}, "(0, ζ, 0)": {"ζ = 0": [0, 0, 0, 54, 64, 71, 94, 99, 105, 112, 116, 126, 129, 136, 149, 158, 181, 192, 202, 208, 239, 242, 245, 255, 259, 332, 350, 362, 392, 396, 461, 548, 588, 593, 627, 664, 670, 758, 761, 769, 777, 820, 848, 928, 994, 1001, 1011, 1012, 1016, 1026, 1324, 1329, 1339, 1339, 1455, 1457, 1495, 1504, 1509, 1515, 1574, 1579, 1663, 1665, 1681, 1686, 1692, 1693, 2777, 2833, 2882, 2889, 3042, 3044, 3129, 3130, 3143, 3143, 3208, 3277, 3284, 3292, 3356, 3373], "ζ = 1/4*": [28, 53, 66, 77, 80, 89, 94, 98, 104, 116, 121, 129, 143, 144, 158, 183, 184, 198, 211, 211, 218, 232, 248, 261, 269, 328, 346, 358, 390, 393, 466, 524, 595, 597, 633, 658, 690, 755, 767, 775, 776, 818, 846, 900, 993, 998, 1010, 1011, 1021, 1028, 1325, 1329, 1340, 1340, 1452, 1454, 1499, 1501, 1509, 1510, 1573, 1577, 1667, 1668, 1679, 1683, 1691, 1692, 2805, 2838, 2880, 2886, 3042, 3043, 3130, 3130, 3142, 3142, 3229, 3275, 3283, 3287, 3352, 3366], "ζ = 1/2": [71, 71, 82, 82, 87, 87, 97, 97, 114, 114, 130, 130, 144, 144, 183, 183, 205, 205, 215, 215, 218, 218, 275, 275, 290, 290, 345, 345, 390, 390, 485, 485, 599, 599, 638, 638, 738, 738, 775, 775, 803, 803, 851, 851, 993, 993, 1010, 1010, 1028, 1028, 1326, 1326, 1342, 1342, 1450, 1450, 1499, 1499, 1509, 1509, 1574, 1574, 1668, 1668, 1682, 1682, 1692, 1692, 2834, 2834, 2881, 2881, 3042, 3042, 3130, 3130, 3142, 3142, 3261, 3261, 3283, 3283, 3354, 3354]}, "(0, 0, ζ)": {"ζ = 0": [0, 0, 0, 54, 64, 72, 97, 99, 111, 115, 118, 124, 128, 136, 150, 158, 180, 192, 207, 210, 238, 243, 246, 248, 259, 336, 348, 362, 369, 397, 447, 553, 554, 591, 593, 653, 721, 754, 762, 768, 777, 834, 848, 931, 994, 1002, 1012, 1012, 1016, 1020, 1324, 1329, 1338, 1339, 1455, 1457, 1494, 1504, 1509, 1515, 1575, 1579, 1663, 1665, 1681, 1686, 1692, 1692, 2777, 2777, 2885, 2885, 3042, 3044, 3129, 3130, 3143, 3143, 3181, 3284, 3287, 3338, 3353, 3385], "ζ = 1/4*": [15, 16, 29, 51, 56, 78, 88, 99, 111, 114, 119, 126, 132, 138, 149, 157, 174, 192, 207, 209, 239, 242, 245, 255, 261, 335, 341, 362, 375, 395, 447, 553, 554, 591, 593, 653, 721, 755, 760, 771, 777, 833, 849, 931, 994, 1002, 1012, 1012, 1016, 1020, 1325, 1329, 1338, 1339, 1455, 1457, 1494, 1504, 1509, 1515, 1575, 1579, 1663, 1666, 1680, 1686, 1692, 1692, 2777, 2777, 2884, 2886, 3042, 3044, 3129, 3130, 3143, 3143, 3181, 3284, 3287, 3338, 3353, 3385], "ζ = 1/2": [23, 27, 41, 46, 54, 78, 83, 98, 110, 114, 120, 129, 132, 145, 147, 154, 167, 192, 207, 209, 239, 241, 245, 257, 267, 332, 338, 362, 380, 392, 447, 553, 554, 592, 593, 653, 721, 756, 758, 774, 775, 832, 850, 931, 994, 1002, 1012, 1012, 1016, 1020, 1326, 1329, 1338, 1338, 1455, 1457, 1494, 1504, 1509, 1515, 1575, 1579, 1663, 1666, 1679, 1685, 1692, 1693, 2777, 2778, 2884, 2886, 3042, 3044, 3129, 3130, 3142, 3143, 3181, 3283, 3287, 3338, 3354, 3385]}}, "density_of_states": {"bin_width_cm-1": 200, "percent_of_modes": [21, 15, 5, 8, 6, 5, 5, 10, 7, 0, 0, 0, 0, 1, 4, 8, 7]}, "mean_frequency_cm-1": 1174, "mean_frequency_by_element_cm-1": {"C": 699, "H": 1707, "As": 228, "O": 388, "N": 691}, "debye_temperature_of_the_mean_frequency_K": 2253, "widest_gap_cm-1": 1083, "branch_groups": [{"branches": 30, "range_cm-1": [0, 403], "kinetic_energy_percent": {"O": 42, "H": 17, "As": 16, "N": 13, "C": 12}}, {"branches": 14, "range_cm-1": [446, 932], "kinetic_energy_percent": {"H": 56, "O": 36}}, {"branches": 6, "range_cm-1": [992, 1029], "kinetic_energy_percent": {"H": 66, "C": 19, "N": 14}}, {"branches": 2, "range_cm-1": [1324, 1331], "kinetic_energy_percent": {"H": 73, "C": 14, "N": 13}}, {"branches": 2, "range_cm-1": [1337, 1344], "kinetic_energy_percent": {"H": 74, "N": 13, "C": 13}}, {"branches": 2, "range_cm-1": [1450, 1458], "kinetic_energy_percent": {"H": 86, "C": 14}}, {"branches": 4, "range_cm-1": [1494, 1515], "kinetic_energy_percent": {"H": 97}}, {"branches": 2, "range_cm-1": [1573, 1581], "kinetic_energy_percent": {"H": 89, "N": 11}}, {"branches": 2, "range_cm-1": [1661, 1669], "kinetic_energy_percent": {"H": 97}}, {"branches": 4, "range_cm-1": [1676, 1694], "kinetic_energy_percent": {"H": 97}}, {"branches": 2, "range_cm-1": [2777, 2838], "kinetic_energy_percent": {"H": 91}}, {"branches": 2, "range_cm-1": [2873, 2930], "kinetic_energy_percent": {"H": 93}}, {"branches": 2, "range_cm-1": [3041, 3044], "kinetic_energy_percent": {"H": 97}}, {"branches": 2, "range_cm-1": [3129, 3131], "kinetic_energy_percent": {"H": 90}}, {"branches": 2, "range_cm-1": [3142, 3143], "kinetic_energy_percent": {"H": 90}}, {"branches": 6, "range_cm-1": [3179, 3385], "kinetic_energy_percent": {"H": 94}}], "zero_point_energy_meV_per_atom": 218.4, "vibrational_free_energy_meV_per_atom": {"50 K": 218, "100 K": 217, "200 K": 210, "298 K": 198, "600 K": 144, "1000 K": 35}, "vibrational_entropy_J_per_K_mol_atoms": {"50 K": 1.5, "100 K": 4.3, "200 K": 9.0, "298 K": 12.8, "600 K": 21.7, "1000 K": 30.5}, "isochoric_heat_capacity_J_per_K_mol_atoms": {"50 K": 2.6, "100 K": 5.4, "200 K": 8.4, "298 K": 10.5, "600 K": 15.3, "1000 K": 18.9}, "isochoric_specific_heat_at_298_K_J_per_g_K": 0.939, "mean_on_site_force_constant_N_per_m": {"C": 854, "H": 237, "As": 415, "O": 315, "N": 927}, "rms_displacement_along_one_axis_at_298_K_Å": null, "rms_displacement_along_one_axis_at_0_K_Å": null, "rms_displacement_by_axis_at_298_K_Å": null}, "structure": {"cell": {"a": 5.411, "b": 4.652, "c": 10.226, "beta": 94.47}, "sites": [["C", "2a", 0.0411, 0, 0.1603], ["H", "2a", 0.1102, 1.0002, 0.3623], ["H", "2a", 0.1212, 0.4986, 0.9097], ["H", "2a", 0.149, 0.1939, 0.1462], ["H", "2a", 0.1491, 0.6806, 0.6899], ["H", "2a", 0.1453, 0.3096, 0.6904], ["H", "2a", 0.1549, 0.8116, 0.145], ["H", "2a", 0.4206, 0.0025, 0.85], ["H", "2a", 0.4989, 0.8283, 0.9804], ["As", "2a", 0.4371, 0.4883, 0.395], ["O", "2a", 0.3004, 0.9944, 0.6877], ["O", "2a", 0.4349, 0.1094, 0.4431], ["O", "2a", 0.4859, 0.5156, 0.0635], ["N", "2a", 0.0415, 0.4964, 0.7048]], "relaxed_in": "r²SCAN+rVV10", "starting_structure": "a measured one from the Crystallography Open Database"}, "ground_state": {"method": "r²SCAN+rVV10", "program": "dft", "energy_above_hull_meV_per_atom": 66, "magnetic_order": "none"}, "notes_on_the_results": {"notes": ["No mode is imaginary at the wavevectors that were calculated. Between them the interpolation dips to 12i cm⁻¹ in a few modes, which is probably its own error. Calculated directly at q = (1/6, 0, 1/6), where it gave 11i, the lowest mode is 18 cm⁻¹.", "The zone's boundary is listed only where a wave doubles the cell. The softest mode there has 61% of its kinetic energy on As and 24% on O, and moves the atoms mostly along b.", "The displacements are unsettled and may be far off, and the sums at 50 to 200 K are less sure than the rest, since they rest on the longest waves, which the interpolation makes too soft.", "A mode at Γ or on the zone's boundary is too soft, beside the calculation's noise, to be sure of its frequency or that it's real."]}, "run_times": {"this_property": ["r²SCAN+rVV10 single point, 421 runs: from 5 s (28 atoms, 64 k-points) to 35 s (168 atoms, 8 k-points) on 16 vCPUs (AMD EPYC), summing to 96 min.", "r²SCAN+rVV10 single point (28 atoms, 48 k-points): 29 s on 4 vCPUs (Intel Xeon).", "r²SCAN DFPT permittivity and Born charges with their ground state (28 atoms, 40 k-points, further k-points of its own for the field's response): 8 s on 16 vCPUs (AMD EPYC).", "phonopy, phonon spectrum and thermal properties from given force constants (28 atoms): 13 s on 4 vCPUs (AMD EPYC).", "phonopy, phonon density of states from given force constants (28 atoms): 4 s on 4 vCPUs (AMD EPYC).", "phonopy, phonon dispersion from given force constants (28 atoms): 2 s on 4 vCPUs (AMD EPYC).", "Together these used 26 vCPU-hours."]}}